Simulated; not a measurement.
{"formula": "Y6PdSe5", "space_group": "C2/m", "property": "orbital make-up of the electronic states", "method": {"name": "r²SCAN, with Löwdin's projections of the states", "program": "our DFT code", "known_error": "In our tests on 61 crystals, our DFT code and VASP agreed within 0.05 eV on a centre and 1 point on a share nine times in ten, but another choice of orbitals often changes a share by 10 to 60% of itself, and typically moves a centre by 0.1 eV, or by 0.3 for an early metal's d and 0.7 for a metal's p."}, "notes": ["Our DFT code projects the states on free atoms' orbitals, made orthogonal by Löwdin's method, and our own script averages over energy, so counts and shares are approximate.", "A shell's centre is the mean energy of the middle 80% of its filled states, over all its element's atoms, and its marks are the means around their 10% and 90% points. Its count includes its share of the bonds, so a formally empty shell has one too.", "Energies are from the Fermi level, and states are counted down to −12 eV, or −17 for Y 4d and Se 4p. A shell may have gaps between its marks, so its centre is a mean and needn't be a level. Weight in a distant band can pull a mark far out, and the centre too.", "Densities of states are of both spins, and are converged to about 5%, except beside narrow peaks and in dips. Those at the Fermi level are averaged over about 0.1 eV, so beside a steep edge they take in its tail.", "The rest of the states lies in shells that aren't named, such as most elements' outer s, or in no orbital, as between the atoms. Most metals' empty p shells aren't projected on, so their neighbours' counts and shares take in part of that weight.", "The d shell of Y is wide enough to take in part of the neighbours' states, so its weight in the filled states and at the Fermi level can be too high.", "These states are calculated without spin–orbit coupling, which would split Se 4p."], "values": {"filled_shells": {"Y 4d": {"electrons_per_atom": 2.1, "centre_eV": null, "lower_mark_eV": null, "upper_mark_eV": -0.3}, "Pd 4d": {"electrons_per_atom": 9.2, "centre_eV": -3.61, "lower_mark_eV": -4.2, "upper_mark_eV": -3.4}, "Se 4p": {"electrons_per_atom": 4.6, "centre_eV": -4.9, "lower_mark_eV": -6.0, "upper_mark_eV": -3.8}}, "states_at_the_fermi_level_per_eV_per_atom": 0.3, "mean_states_per_eV_per_atom_in_ranges_from_the_fermi_level": {"−1.5 to 0 eV": 0.33, "−0.3 to 0 eV": 0.46, "0 to 0.3 eV": 0.36, "0 to 1.5 eV": 0.51}, "shares_at_the_fermi_level_percent": {"Y 4d": 78, "Se 4p": 7, "Pd 4d": 2, "the rest": 14}, "states_at_the_fermi_level_per_eV_per_atom_of_its_element": {"Y 4d": 0.46, "Pd 4d": 0.062, "Se 4p": 0.048}}, "structure": {"cell": {"a": 7.097, "b": 12.289, "c": 7.073, "beta": 109.75}, "sites": [["Y", "4i", 0.2415, 0, 0.7536], ["Y", "8j", 0.2404, 0.162, 0.2404], ["Pd", "2a", 0, 0, 0], ["Se", "2d", 0, 0.5, 0.5], ["Se", "4g", 0, 0.3348, 0], ["Se", "4h", 0, 0.1736, 0.5]], "relaxed_in": "r²SCAN", "starting_structure": "a calculated one from the Alexandria database"}, "ground_state": {"method": "r²SCAN", "program": "our DFT code", "energy_above_hull_meV_per_atom": 0, "magnetic_order": "none"}, "notes_on_the_results": {"notes": ["Part of Y 4d lies far down, among the s bands, which pull its lower mark down to −9.4 eV, and can pull its centre too, which comes out at −3.17 eV, so neither is given as a value.", "Within 1.5 eV of the Fermi level the density of states, per eV and atom and averaged over about 0.1 eV, is highest (0.73) at −0.35 eV. It stays above half of that from −0.88 to −0.12 eV. Unaveraged, it is under 0.002, as in a gap or a very light band, from about −2.48 to −0.98 eV."]}, "run_times": {"this_property": ["Our DFT code, r²SCAN single point with density of states (12 atoms, 6×6×6 k-mesh, 1,210-point k-mesh for the density of states): 52 s on 16 vCPUs (AMD EPYC)."]}}